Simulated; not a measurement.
{"subject": "Diffusion of C as an interstitial along the (111) twin boundary of NiSi (MnP type)", "series": ["Interstitials diffusing along the (111) twin boundary of NiSi (MnP type), in which the moving element changes", "Diffusion of C as an interstitial along grain boundaries of NiSi (MnP type), in which the boundary changes"], "method": "Plane-wave PAW r²SCAN, at a cutoff of 480 eV, with no spin–orbit coupling, zero-point energy, tunnelling or entropy. The periodic cell has 240 sites and one defect, 10.1 Å from its images. Its size is fixed, as are the atoms at its second boundary, 12.7 Å away. The perfect crystal's cell has 96 sites, and meshes that are about as dense. A learned potential proposed the defect's forms and the hops between them, some of several atoms at once, within about 4.5 Å of the boundary. An optimiser of ours then relaxed on r²SCAN's forces the forms that might be lowest, and the forms and saddles of the lowest routes, aiming at 0.03 eV/Å, on 4 k-points and with a Gaussian smearing of 0.25 eV. Those runs had no spin. For some lesser hop it found only a path that stays under the route's top, and no saddle. Hops in which atoms pass from site to site in a ring round the cell, or that take an antisite about half its width from the rest of the defect, were left out. Each relaxed hop was traced from end to end, in steps that move no atom by more than about 1 Å, so a short one may have no points but its ends and its top. No frequencies were calculated. Each energy is a single point on 21 k-points, with a search for lower electronic states, extrapolated from a smearing of 0.15 eV. There the program solves a few k-points and interpolates to the rest, and the search's trials take a coarser mesh. The other methods are such single points on r²SCAN's deciding structures, on 21 k-points, scaled to their own volume of NiSi: PBEsol (390 eV, lengths × 0.9978) and RPBE (390 eV, lengths × 1.0162). Lengths, charges and moments are r²SCAN's. A route is a chain of hops that carries C on without end, at least partly along the named direction, and its migration barrier is its highest point over that defect's lowest form. Each migration barrier counts from the lowest state in its own cell, so where the boundary binds the mover it can have a higher one than the crystal and still carry more.", "known_errors": "In random cases without a gap, a second search, twice as hard and on another potential, changed the easiest direction's value by 0.03 eV on average (2% of the mean value), and by over 0.1 eV in 4 of 32, and the other direction's by 0.02 eV on average (1% of the mean value), and by over 0.1 eV in 3 of 32. In tests, mostly of metals' grain boundaries, a new search in a cell of about twice the area changed the easiest direction's value by 0.15 eV on average (8% of the mean value), and by over 0.1 eV in 7 of 12, and the other direction's by 0.13 eV on average (6% of the mean value), and by over 0.1 eV in 3 of 11. One ordered boundary or interface at 0 K isn't a real one, which is more disordered and has many routes.", "lab_check": "Too few measurements could be compared to pass or fail our migration barriers in conducting compounds. The mean error of r²SCAN was 1.56 eV for 3 loosely measured activation energies of guests in films of TiN (205% of their size, with all of ours too high). Such measurements disagree widely, and a film may have open gaps between its grains.", "clean_boundary": {"method": "r²SCAN", "crystal": "MnP type", "disorientation_deg": 83.43, "energy_J_m2": 0.748, "excess_volume_A": 0.21, "work_of_separation_J_m2": 3.09, "roomiest_hole_radius_A": 2.15, "roomiest_hole_radius_in_the_bulk_A": 1.93, "repeat_in_coincidence_cells": 1, "found_by": "A search of 1,863 trials on interatomic potentials, ranked by the learned PET-MAD, varied the grains' slide, the boundary's number of atoms and its repeat, at the crystal's composition. r²SCAN relaxed the lowest candidates, and this is the lowest of those that ended soundly, or the simplest that ties with it.", "parted_faces": "That work of separation is to the faces that its cut leaves. "}, "in_the_perfect_crystal": [{"defect": "C as an interstitial", "searched": {"PET-MAD": {"starts": 41, "forms": 6, "paths": 120}, "r²SCAN": {"forms": 4, "paths": 4, "further_tops_looked_at": 19}}, "forms": [{"form": "A", "C": {"neighbours_A": {"Si": [1.81, 1.89, 2.3], "Ni": [1.9, 1.93, 1.99]}, "next_atom_beyond_those_A": 2.83, "Voronoi_volume_A3": 8.2, "Bader_charge_e": -2.1}, "over_the_lowest_form_eV": {"r²SCAN": 0.0}}, {"form": "B", "C": {"neighbours_A": {"Si": [1.91, 1.91, 2.12, 2.17], "Ni": [2.02, 2.05]}, "next_atom_beyond_those_A": 3.16, "Voronoi_volume_A3": 9.1, "Bader_charge_e": -2.26}, "atoms_between_sites": ["C", "Ni"], "host_atoms_well_off_their_sites": 1, "over_the_lowest_form_eV": {"r²SCAN": 0.18}}, {"form": "C", "C": {"neighbours_A": {"Ni": [1.83, 1.97], "Si": [1.83, 1.88, 1.96]}, "next_atom_beyond_those_A": 2.87, "Voronoi_volume_A3": 8.4, "Bader_charge_e": -2.24}, "over_the_lowest_form_eV": {"r²SCAN": 0.84}}], "main_hops": [{"hop": 1, "between_forms": ["B", "C"], "atoms_that_move_A": [["C", 1.44], ["Ni", 1.25]], "C_at_the_top": {"neighbours_A": {"Ni": [1.8, 2.0], "Si": [1.8, 1.86]}, "next_atom_beyond_those_A": 2.46, "Voronoi_volume_A3": 9.0, "Bader_charge_e": -1.89}, "top_over_its_two_ends_eV": {"r²SCAN": [0.76, 0.09]}, "top_over_the_lowest_form_eV": {"r²SCAN": 0.93}}, {"hop": 2, "between_forms": ["B", "C"], "atoms_that_move_A": [["C", 1.68], ["Ni", 1.27]], "C_at_the_top": {"neighbours_A": {"Ni": [1.81, 1.89], "Si": [1.83, 1.88]}, "next_atom_beyond_those_A": 2.22, "Voronoi_volume_A3": 8.5, "Bader_charge_e": -2.11}, "top_over_its_two_ends_eV": {"r²SCAN": [0.84, 0.18]}, "top_over_the_lowest_form_eV": {"r²SCAN": 1.02}}], "lowest_route_in_any_direction": {"hops_in_a_repeat": 4, "repeat_A": 5.11, "highest_hop": 2, "migration_barrier_eV": {"r²SCAN": 1.02, "PBEsol": 0.94, "RPBE": 0.89}}}], "at_the_boundary": [{"defect": "C as an interstitial", "searched": {"PET-MAD": {"starts": 125, "forms": 41, "paths": 787}, "r²SCAN": {"forms": 8, "paths": 11, "further_tops_looked_at": 17}}, "forms": [{"form": "A", "C": {"height_A": 0.0, "neighbours_A": {"Si": [1.9, 1.9], "Ni": [1.98, 1.98, 2.02, 2.02]}, "next_atom_beyond_those_A": 2.97, "Voronoi_volume_A3": 8.5}, "over_the_lowest_form_eV": {"r²SCAN": 0.0}}, {"form": "B", "C": {"height_A": 0.0, "neighbours_A": {"Si": [1.93, 1.93], "Ni": [1.95, 2.02, 2.02]}, "next_atom_beyond_those_A": 2.65, "Voronoi_volume_A3": 9.4}, "atoms_between_sites": ["C", "Ni"], "host_atoms_well_off_their_sites": 1, "over_the_lowest_form_eV": {"r²SCAN": 0.72}}, {"form": "C", "C": {"height_A": 1.06, "neighbours_A": {"Si": [1.84, 1.97, 2.18], "Ni": [1.93, 1.94, 1.96]}, "next_atom_beyond_those_A": 3.17, "Voronoi_volume_A3": 8.5}, "over_the_lowest_form_eV": {"r²SCAN": 1.08}}, {"form": "D", "C": {"height_A": 0.0, "neighbours_A": {"Ni": [1.87, 1.87, 2.01], "Si": [2.01, 2.01]}, "next_atom_beyond_those_A": 2.53, "Voronoi_volume_A3": 9.4}, "over_the_lowest_form_eV": {"r²SCAN": 1.18}}, {"form": "E", "C": {"height_A": 0.56, "neighbours_A": {"Si": [1.83, 1.93, 1.95], "Ni": [2.05, 2.15, 2.19]}, "next_atom_beyond_those_A": 2.91, "Voronoi_volume_A3": 8.8}, "over_the_lowest_form_eV": {"r²SCAN": 1.84}}], "main_hops": [{"hop": 1, "between_forms": ["C", "B"], "atoms_that_move_A": [["C", 2.58], ["Ni", 1.01]], "C_at_the_top": {"height_A": 1.06, "neighbours_A": {"Si": [1.8], "Ni": [1.81, 2.03]}, "next_atom_beyond_those_A": 2.31, "Voronoi_volume_A3": 9.6}, "top_over_its_two_ends_eV": {"r²SCAN": [0.71, 1.07]}, "top_over_the_lowest_form_eV": {"r²SCAN": 1.79}}, {"hop": 2, "between_forms": ["E", "D"], "atoms_that_move_A": [["C", 1.71]], "C_at_the_top": {"height_A": 0.56, "neighbours_A": {"Si": [1.83, 1.92, 1.97], "Ni": [2.02, 2.09, 2.34]}, "next_atom_beyond_those_A": 2.78, "Voronoi_volume_A3": 9.0}, "top_over_its_two_ends_eV": {"r²SCAN": [0.02, 0.68]}, "top_over_the_lowest_form_eV": {"r²SCAN": 1.86}}, {"hop": 3, "between_forms": ["A", "D"], "atoms_that_move_A": [["C", 2.18]], "C_at_the_top": {"height_A": 0.0, "neighbours_A": {"Ni": [1.75, 1.75, 1.95]}, "next_atom_beyond_those_A": 2.48, "Voronoi_volume_A3": 10.0}, "top_over_its_two_ends_eV": {"r²SCAN": [1.87, 0.69]}, "top_over_the_lowest_form_eV": {"r²SCAN": 1.87}}, {"hop": 4, "between_forms": ["E", "C"], "atoms_that_move_A": [["C", 1.53]], "C_at_the_top": {"height_A": 0.64, "neighbours_A": {"Ni": [1.91, 1.99, 2.4], "Si": [1.95, 2.04, 2.12, 2.45]}, "next_atom_beyond_those_A": 2.83, "Voronoi_volume_A3": 9.1}, "top_over_its_two_ends_eV": {"r²SCAN": [0.25, 1.01]}, "top_over_the_lowest_form_eV": {"r²SCAN": 2.1}}], "lowest_route_along_[1-10]": {"hops_in_a_repeat": 5, "repeat_A": {"[1-10]": 4.28, "normal to [1-10]": 6.23}, "highest_hop": 4, "migration_barrier_eV": {"r²SCAN": 2.1, "PBEsol": 2.01, "RPBE": 1.84}}, "lowest_route_along_the_normal_to_[1-10]": {"hops_in_a_repeat": 5, "repeat_A": {"[1-10]": 4.28, "normal to [1-10]": 6.23}, "highest_hop": 4, "migration_barrier_eV": {"r²SCAN": 2.1, "PBEsol": 2.01, "RPBE": 1.84}}}], "result": {"in the perfect crystal": {"migration_barrier_eV": {"r²SCAN": 1.02, "PBEsol": 0.94, "RPBE": 0.89}}, "along [1-10]": {"migration_barrier_eV": {"r²SCAN": 2.1, "PBEsol": 2.01, "RPBE": 1.84}}, "along the normal to [1-10]": {"migration_barrier_eV": {"r²SCAN": 2.1, "PBEsol": 2.01, "RPBE": 1.84}}, "segregation_energy_eV_negative_if_bound": {"r²SCAN": -1.7, "PBEsol": -1.76, "RPBE": -1.47}, "easiest_top_over_the_lowest_state_in_the_perfect_crystal_eV": {"r²SCAN": 0.4, "PBEsol": 0.25, "RPBE": 0.37}, "easiest_direction_less_the_perfect_crystal_eV": {"r²SCAN": 1.07, "PBEsol": 1.07, "RPBE": 0.94}, "agreement": "The methods agree on the sign. In r²SCAN, PBEsol and RPBE the migration barrier is higher along the boundary. They span 0.13 eV, or 12% of the largest.", "with_the_segregation_energy_counted": {"about": "That difference plus the segregation energy is the change in the activation energy of the flux that this defect carries, while it's dilute and in equilibrium with the perfect crystal. A strongly bound one soon fills its sites, and then gains less. Another defect may carry more.", "easiest_direction_less_the_perfect_crystal_eV": {"r²SCAN": -0.62, "PBEsol": -0.69, "RPBE": -0.53}, "agreement": "The methods agree on the sign. In r²SCAN, PBEsol and RPBE that flux has a lower activation energy along the boundary. They span 0.16 eV, or 23% of the largest."}, "log10_rates": {"about": "The common logarithm of (kT/h) exp(−E/kT), per second, with that migration barrier as E. The prefactor is assumed, and entropies and correlation are left out, so it may be off by a few powers of ten. It's for a defect that is already there.", "at_100_C": {"easiest direction": {"r²SCAN": -15.5, "PBEsol": -14.3, "RPBE": -12.0, "spread": 3.5}, "perfect crystal": {"r²SCAN": -0.9, "PBEsol": 0.2, "RPBE": 0.9, "spread": 1.8}}, "at_400_C": {"easiest direction": {"r²SCAN": -2.6, "PBEsol": -1.9, "RPBE": -0.6, "spread": 2.0}, "perfect crystal": {"r²SCAN": 5.5, "PBEsol": 6.1, "RPBE": 6.5, "spread": 1.0}}}}, "structures": {"of": "C as an interstitial, at the boundary, relaxed in r²SCAN", "cell_A": [[10.3848, 6.2326, 0.0], [-7.9396, 6.2326, 0.0], [0.0, 0.0, 25.4229]], "boundary_at_z_A": 12.71, "symbols": "Ni Ni Si Si Ni Si Ni Si Si Ni Si Si Ni Si Ni Ni Si Si Ni Si Ni Si Si Ni Si Si Ni Si Ni Ni Si Si Ni Si Ni Si Si Ni Si Si Ni Si Ni Ni Si Ni Si Si Ni Si Ni Ni Si Ni Si Si Ni Si Ni Ni Si Ni Si Si Ni Si Ni Ni Si Ni Si Si Ni Si Ni Ni Si Si Ni Si Ni Si Ni Ni Si Ni Si Si Ni Si Ni Ni Si Ni Si Si Ni Si Ni Ni Si Ni Si Si Ni Si Ni Ni Ni Ni Si Ni Si Si Ni Si Ni Ni Si Ni Si Si Ni Si Ni Ni Si Ni Si Si Ni Si Ni Ni Si Ni Si Si Ni Si Ni Ni Si Si Ni Si Ni Si Ni Ni Si Ni Si Si Ni Si Ni Ni Si Ni Si Si Ni Si Ni Ni Si Ni Si Si Ni Si Ni Ni Ni Ni Si Ni Si Si Ni Si Ni Ni Si Ni Si Si Ni Si Ni Ni Si Ni Si Si Ni Si Ni Ni Si Ni Si Si Ni Si Ni Ni Si Si Ni Si Ni Si Ni Ni Si Ni Si Si Ni Si Ni Ni Si Ni Si Si Ni Si Ni Ni Si Ni Si Si Ni Si Ni Ni C", "lowest_form_A": [[-0.79, 5.01, 0.0], [0.1, 1.31, 0.0], [3.91, 1.01, 1.13], [-0.04, 3.24, 1.3], [2.18, 2.55, 1.3], [3.63, 4.26, 1.33], [1.4, 5.04, 1.55], [1.5, 0.35, 1.65], [1.5, 0.35, 23.77], [1.4, 5.04, 23.87], [3.63, 4.26, 24.09], [-0.04, 3.24, 24.12], [2.18, 2.55, 24.12], [3.91, 1.01, 24.29], [-2.62, 11.25, 0.0], [-1.73, 7.55, 0.0], [2.08, 7.24, 1.13], [-1.87, 9.48, 1.3], [0.35, 8.78, 1.3], [1.79, 10.5, 1.33], [-0.43, 11.27, 1.55], [-0.33, 6.58, 1.65], [-0.33, 6.58, 23.77], [-0.43, 11.27, 23.87], [1.79, 10.5, 24.09], [-1.87, 9.48, 24.12], [0.35, 8.78, 24.12], [2.08, 7.24, 24.29], [3.48, 11.25, 0.0], [4.38, 7.55, 0.0], [8.19, 7.24, 1.13], [4.24, 9.48, 1.3], [6.46, 8.78, 1.3], [7.9, 10.5, 1.33], [5.68, 11.27, 1.55], [5.78, 6.58, 1.65], [5.78, 6.58, 23.77], [5.68, 11.27, 23.87], [7.9, 10.5, 24.09], [4.24, 9.48, 24.12], [6.46, 8.78, 24.12], [8.19, 7.24, 24.29], [5.39, 0.01, 2.48], [4.41, 2.53, 2.76], [2.14, 2.18, 3.5], [0.43, 3.7, 3.67], [1.82, 5.48, 3.81], [4.28, 4.5, 3.88], [1.42, 0.01, 4.0], [-0.3, 1.54, 4.24], [3.55, 1.25, 4.99], [2.57, 3.74, 5.24], [0.31, 3.44, 5.96], [-1.4, 4.96, 6.17], [1.83, 0.5, 6.32], [2.45, 5.73, 6.39], [5.68, 1.26, 6.53], [3.97, 2.79, 6.75], [1.72, 2.49, 7.47], [0.73, 4.98, 7.72], [4.58, 4.69, 8.46], [2.86, 6.22, 8.7], [-0.0, 1.74, 8.8], [2.47, 0.76, 8.92], [3.86, 2.53, 9.04], [2.14, 4.05, 9.22], [-0.15, 3.69, 9.99], [-1.12, 6.22, 10.21], [2.77, 5.88, 11.04], [2.84, 1.23, 11.26], [0.5, 1.9, 11.39], [4.36, 3.02, 11.38], [2.08, 3.69, 11.43], [0.34, 5.25, 11.58], [5.08, 1.24, 12.71], [4.16, 4.92, 12.71], [0.34, 5.25, 13.84], [4.36, 3.02, 14.04], [2.08, 3.69, 13.99], [0.5, 1.9, 14.03], [2.84, 1.23, 14.17], [2.78, 5.88, 14.38], [-1.12, 6.22, 15.21], [-0.15, 3.69, 15.44], [2.14, 4.05, 16.2], [3.86, 2.53, 16.38], [2.47, 0.76, 16.5], [-0.0, 1.74, 16.62], [2.86, 6.22, 16.72], [4.58, 4.69, 16.97], [0.74, 4.98, 17.7], [1.72, 2.49, 17.95], [3.97, 2.79, 18.67], [5.68, 1.26, 18.9], [2.45, 5.73, 19.03], [1.83, 0.5, 19.1], [-1.4, 4.96, 19.25], [0.31, 3.44, 19.46], [2.57, 3.74, 20.18], [3.55, 1.25, 20.43], [-0.3, 1.54, 21.18], [1.42, 0.01, 21.42], [4.28, 4.5, 21.54], [1.82, 5.48, 21.62], [0.43, 3.7, 21.75], [2.14, 2.18, 21.92], [4.41, 2.53, 22.67], [5.39, 0.01, 22.94], [3.56, 6.25, 2.48], [2.58, 8.76, 2.76], [0.31, 8.41, 3.5], [-1.41, 9.93, 3.67], [-0.01, 11.71, 3.81], [2.45, 10.73, 3.88], [-0.41, 6.24, 4.0], [-2.13, 7.77, 4.24], [1.72, 7.48, 4.99], [0.73, 9.97, 5.24], [-1.53, 9.67, 5.95], [-3.24, 11.2, 6.17], [-0.0, 6.73, 6.31], [0.62, 11.96, 6.39], [3.84, 7.5, 6.54], [2.14, 9.03, 6.74], [-0.12, 8.72, 7.46], [-1.1, 11.22, 7.71], [2.74, 10.92, 8.44], [1.02, 12.46, 8.7], [-1.83, 7.96, 8.81], [0.63, 6.98, 8.89], [2.02, 8.77, 9.03], [0.31, 10.29, 9.2], [-1.95, 9.94, 9.93], [-2.95, 12.45, 10.22], [0.93, 12.12, 11.03], [1.04, 7.42, 11.14], [-1.17, 8.2, 11.37], [2.47, 9.23, 11.41], [0.26, 9.92, 11.41], [-1.48, 11.46, 11.58], [3.22, 7.45, 12.71], [2.31, 11.16, 12.71], [-1.48, 11.46, 13.85], [2.47, 9.23, 14.01], [0.26, 9.92, 14.02], [-1.17, 8.2, 14.05], [1.04, 7.42, 14.28], [0.93, 12.11, 14.39], [-2.95, 12.45, 15.21], [-1.95, 9.94, 15.49], [0.32, 10.29, 16.23], [2.02, 8.77, 16.39], [0.63, 6.98, 16.53], [-1.83, 7.96, 16.61], [1.02, 12.46, 16.73], [2.74, 10.92, 16.98], [-1.1, 11.22, 17.71], [-0.12, 8.72, 17.96], [2.14, 9.03, 18.68], [3.84, 7.5, 18.89], [0.62, 11.96, 19.04], [-0.0, 6.73, 19.11], [-3.24, 11.2, 19.25], [-1.53, 9.67, 19.47], [0.73, 9.97, 20.19], [1.72, 7.48, 20.44], [-2.13, 7.77, 21.18], [-0.41, 6.24, 21.42], [2.45, 10.73, 21.54], [-0.01, 11.71, 21.62], [-1.41, 9.93, 21.76], [0.31, 8.41, 21.92], [2.58, 8.76, 22.67], [3.56, 6.25, 22.94], [9.66, 6.25, 2.48], [8.69, 8.76, 2.76], [6.41, 8.41, 3.5], [4.7, 9.93, 3.67], [6.1, 11.71, 3.81], [8.56, 10.73, 3.89], [5.69, 6.24, 4.0], [3.97, 7.77, 4.25], [7.83, 7.48, 4.98], [6.84, 9.97, 5.24], [4.59, 9.67, 5.96], [2.88, 11.2, 6.17], [6.1, 6.73, 6.31], [6.73, 11.96, 6.39], [9.96, 7.5, 6.53], [8.25, 9.02, 6.74], [5.99, 8.73, 7.47], [5.0, 11.22, 7.73], [8.87, 10.92, 8.46], [7.14, 12.45, 8.69], [4.27, 7.97, 8.82], [6.73, 6.98, 8.88], [8.12, 8.76, 9.03], [6.42, 10.29, 9.21], [4.14, 9.94, 9.94], [3.17, 12.45, 10.19], [7.03, 12.14, 11.05], [7.11, 7.42, 11.12], [4.91, 8.2, 11.38], [8.53, 9.23, 11.4], [6.33, 9.93, 11.41], [4.6, 11.45, 11.58], [9.17, 7.44, 12.71], [8.41, 11.16, 12.71], [4.6, 11.45, 13.85], [8.53, 9.23, 14.02], [6.33, 9.93, 14.01], [4.91, 8.2, 14.05], [7.11, 7.42, 14.3], [7.03, 12.14, 14.37], [3.17, 12.45, 15.23], [4.14, 9.94, 15.48], [6.42, 10.29, 16.22], [8.12, 8.76, 16.4], [6.73, 6.98, 16.54], [4.27, 7.97, 16.61], [7.14, 12.44, 16.73], [8.87, 10.91, 16.96], [5.0, 11.22, 17.7], [5.99, 8.73, 17.96], [8.25, 9.02, 18.68], [9.96, 7.5, 18.9], [6.73, 11.96, 19.03], [6.1, 6.73, 19.12], [2.88, 11.2, 19.26], [4.59, 9.67, 19.46], [6.84, 9.97, 20.18], [7.82, 7.48, 20.44], [3.97, 7.77, 21.18], [5.69, 6.24, 21.42], [8.56, 10.73, 21.54], [6.1, 11.71, 21.62], [4.7, 9.93, 21.75], [6.41, 8.41, 21.92], [8.69, 8.76, 22.67], [9.66, 6.25, 22.94], [1.83, 2.2, 12.71]], "top_of_the_easiest_route_A": [[-0.79, 5.01, 0.0], [0.1, 1.31, 0.0], [3.91, 1.01, 1.13], [-0.04, 3.24, 1.3], [2.18, 2.55, 1.3], [3.63, 4.26, 1.33], [1.4, 5.04, 1.55], [1.5, 0.35, 1.65], [1.5, 0.35, 23.77], [1.4, 5.04, 23.87], [3.63, 4.26, 24.09], [-0.04, 3.24, 24.12], [2.18, 2.55, 24.12], [3.91, 1.01, 24.29], [-2.62, 11.25, 0.0], [-1.73, 7.55, 0.0], [2.08, 7.24, 1.13], [-1.87, 9.48, 1.3], [0.35, 8.78, 1.3], [1.79, 10.5, 1.33], [-0.43, 11.27, 1.55], [-0.33, 6.58, 1.65], [-0.33, 6.58, 23.77], [-0.43, 11.27, 23.87], [1.79, 10.5, 24.09], [-1.87, 9.48, 24.12], [0.35, 8.78, 24.12], [2.08, 7.24, 24.29], [3.48, 11.25, 0.0], [4.38, 7.55, 0.0], [8.19, 7.24, 1.13], [4.24, 9.48, 1.3], [6.46, 8.78, 1.3], [7.9, 10.5, 1.33], [5.68, 11.27, 1.55], [5.78, 6.58, 1.65], [5.78, 6.58, 23.77], [5.68, 11.27, 23.87], [7.9, 10.5, 24.09], [4.24, 9.48, 24.12], [6.46, 8.78, 24.12], [8.19, 7.24, 24.29], [5.4, 0.01, 2.48], [4.43, 2.52, 2.76], [2.16, 2.16, 3.49], [0.45, 3.69, 3.66], [1.84, 5.47, 3.8], [4.31, 4.5, 3.87], [1.45, 0.0, 3.99], [-0.28, 1.53, 4.24], [3.59, 1.24, 4.96], [2.6, 3.73, 5.22], [0.34, 3.42, 5.94], [-1.35, 4.95, 6.18], [1.87, 0.48, 6.28], [2.51, 5.71, 6.37], [5.74, 1.26, 6.52], [4.04, 2.8, 6.7], [1.77, 2.49, 7.42], [0.8, 4.95, 7.7], [4.66, 4.67, 8.44], [2.92, 6.18, 8.7], [0.1, 1.68, 8.81], [2.57, 0.76, 8.77], [3.96, 2.52, 8.96], [2.21, 4.0, 9.2], [-0.04, 3.63, 9.96], [-1.0, 6.19, 10.18], [2.82, 5.83, 11.04], [3.08, 1.18, 10.98], [0.82, 1.79, 11.58], [4.39, 3.0, 11.38], [2.14, 3.6, 11.4], [0.42, 5.17, 11.58], [5.07, 1.22, 12.71], [4.17, 4.9, 12.72], [0.31, 5.22, 13.85], [4.27, 2.98, 14.01], [2.04, 3.68, 14.02], [0.57, 2.01, 14.19], [2.83, 1.22, 14.34], [2.74, 5.87, 14.36], [-1.17, 6.21, 15.21], [-0.22, 3.74, 15.5], [2.08, 4.07, 16.22], [3.8, 2.56, 16.39], [2.4, 0.79, 16.57], [-0.08, 1.77, 16.66], [2.81, 6.25, 16.71], [4.53, 4.72, 16.97], [0.67, 5.0, 17.71], [1.67, 2.52, 17.98], [3.93, 2.82, 18.68], [5.63, 1.28, 18.89], [2.41, 5.75, 19.02], [1.78, 0.51, 19.11], [-1.45, 4.97, 19.25], [0.26, 3.46, 19.49], [2.53, 3.76, 20.19], [3.52, 1.25, 20.43], [-0.32, 1.54, 21.19], [1.4, 0.02, 21.42], [4.26, 4.5, 21.53], [1.8, 5.49, 21.62], [0.41, 3.7, 21.77], [2.12, 2.18, 21.92], [4.4, 2.53, 22.67], [5.38, 0.01, 22.94], [3.56, 6.25, 2.48], [2.59, 8.75, 2.76], [0.33, 8.4, 3.5], [-1.38, 9.92, 3.66], [0.02, 11.7, 3.81], [2.48, 10.73, 3.87], [-0.39, 6.23, 4.0], [-2.1, 7.77, 4.24], [1.76, 7.46, 4.97], [0.78, 9.96, 5.23], [-1.46, 9.65, 5.95], [-3.17, 11.19, 6.15], [0.05, 6.7, 6.31], [0.68, 11.95, 6.39], [3.9, 7.47, 6.52], [2.2, 9.01, 6.73], [-0.04, 8.7, 7.45], [-1.03, 11.19, 7.72], [2.82, 10.88, 8.43], [1.1, 12.41, 8.72], [-1.74, 7.95, 8.81], [0.71, 6.95, 8.87], [2.1, 8.73, 9.01], [0.39, 10.25, 9.21], [-1.88, 9.92, 9.94], [-2.88, 12.4, 10.22], [1.04, 12.07, 11.06], [1.09, 7.38, 11.14], [-1.13, 8.17, 11.38], [2.53, 9.2, 11.39], [0.32, 9.89, 11.42], [-1.42, 11.42, 11.59], [3.24, 7.41, 12.69], [2.11, 11.11, 12.94], [-1.55, 11.47, 13.85], [2.39, 9.13, 14.01], [0.18, 9.92, 14.06], [-1.23, 8.2, 14.07], [0.98, 7.4, 14.3], [0.81, 12.15, 14.51], [-3.0, 12.48, 15.21], [-2.01, 9.95, 15.48], [0.25, 10.29, 16.27], [1.96, 8.77, 16.39], [0.56, 6.99, 16.54], [-1.9, 7.97, 16.61], [0.97, 12.47, 16.79], [2.69, 10.91, 16.97], [-1.16, 11.24, 17.73], [-0.18, 8.72, 17.98], [2.09, 9.04, 18.68], [3.8, 7.52, 18.87], [0.57, 11.97, 19.07], [-0.05, 6.74, 19.12], [-3.27, 11.22, 19.25], [-1.57, 9.69, 19.48], [0.7, 9.98, 20.2], [1.68, 7.49, 20.43], [-2.16, 7.77, 21.18], [-0.44, 6.24, 21.43], [2.43, 10.73, 21.54], [-0.04, 11.72, 21.63], [-1.43, 9.93, 21.76], [0.28, 8.41, 21.93], [2.57, 8.76, 22.67], [3.55, 6.25, 22.94], [9.67, 6.25, 2.48], [8.7, 8.76, 2.76], [6.44, 8.4, 3.5], [4.73, 9.91, 3.66], [6.12, 11.7, 3.8], [8.59, 10.73, 3.88], [5.73, 6.23, 4.0], [4.0, 7.76, 4.23], [7.87, 7.47, 4.99], [6.88, 9.96, 5.24], [4.63, 9.63, 5.94], [2.93, 11.18, 6.15], [6.16, 6.7, 6.31], [6.79, 11.96, 6.37], [10.0, 7.48, 6.53], [8.3, 9.01, 6.75], [6.04, 8.69, 7.46], [5.08, 11.18, 7.68], [8.96, 10.88, 8.47], [7.24, 12.43, 8.67], [4.34, 7.9, 8.81], [6.8, 6.95, 8.9], [8.22, 8.72, 9.05], [6.51, 10.26, 9.15], [4.23, 9.87, 9.92], [3.36, 12.4, 10.08], [7.23, 12.1, 11.02], [7.23, 7.36, 11.15], [4.99, 8.15, 11.38], [8.71, 9.15, 11.42], [6.52, 9.82, 11.33], [4.93, 11.42, 11.39], [9.31, 7.42, 12.81], [8.46, 11.11, 12.74], [4.43, 11.64, 13.68], [8.47, 9.23, 14.04], [6.21, 10.01, 13.87], [4.86, 8.22, 14.04], [7.05, 7.46, 14.27], [6.99, 12.13, 14.33], [3.1, 12.48, 15.3], [4.05, 10.0, 15.36], [6.33, 10.28, 16.12], [8.07, 8.78, 16.4], [6.68, 7.0, 16.53], [4.21, 8.03, 16.58], [7.06, 12.46, 16.68], [8.77, 10.94, 16.98], [4.96, 11.23, 17.67], [5.94, 8.75, 17.93], [8.2, 9.03, 18.68], [9.91, 7.51, 18.92], [6.68, 11.97, 19.0], [6.06, 6.77, 19.12], [2.84, 11.21, 19.26], [4.55, 9.69, 19.45], [6.8, 9.98, 20.18], [7.8, 7.49, 20.45], [3.95, 7.77, 21.16], [5.67, 6.25, 21.42], [8.54, 10.73, 21.53], [6.08, 11.72, 21.62], [4.68, 9.94, 21.74], [6.39, 8.42, 21.93], [8.67, 8.76, 22.68], [9.65, 6.25, 22.94], [0.81, -0.1, 12.07]]}, "run_times": ["search for forms and paths on the learned potential PET-MAD (241 atoms): 7,248 s on 16 vCPUs (Intel Xeon).", "r²SCAN relaxations of forms, paths and saddles in the DFT code, 32 runs (241 atoms): 81 to 3,662 s each on 16 vCPUs (AMD EPYC, AMD EPYC 9755, Intel Xeon, Intel Xeon 6975P-C).", "search for forms and paths on the learned potential PET-MAD, 23 runs (97 to 241 atoms): 3 to 3,890 s each on 8 vCPUs (AMD EPYC, Intel Xeon).", "r²SCAN single point, with a search for lower electronic states, in the DFT code, 9 runs (241 atoms): 60 to 69 s each on one H100.", "PBEsol stresses of the perfect crystal, for its lattice, in the DFT code (8 atoms): 54 s on 16 vCPUs (AMD EPYC).", "PBEsol single point, with a search for lower electronic states, in the DFT code, 2 runs (241 atoms): 32 s each on one H100.", "RPBE stresses of the perfect crystal, for its lattice, in the DFT code (8 atoms): 49 s on 16 vCPUs (AMD EPYC).", "RPBE single point, with a search for lower electronic states, in the DFT code, 2 runs (241 atoms): 33 to 38 s each on one H100.", "r²SCAN single point, with a search for lower electronic states, in the DFT code (240 atoms): 58 s on one H200.", "PBEsol single point, with a search for lower electronic states, in the DFT code (240 atoms): 1,038 s on 16 vCPUs (Intel Xeon).", "RPBE single point, with a search for lower electronic states, in the DFT code (240 atoms): 903 s on 16 vCPUs (Intel Xeon).", "r²SCAN relaxations of forms, paths and saddles in the DFT code, 13 runs (97 atoms): 145 to 876 s each on 8 vCPUs (AMD EPYC, Intel Xeon).", "r²SCAN single point, with a search for lower electronic states, in the DFT code, 6 runs (96 to 97 atoms): 413 to 1,349 s each on 8 vCPUs (AMD EPYC, Intel Xeon).", "PBEsol single point, with a search for lower electronic states, in the DFT code, 3 runs (96 to 97 atoms): 199 to 574 s each on 8 vCPUs (AMD EPYC, Intel Xeon).", "RPBE single point, with a search for lower electronic states, in the DFT code, 3 runs (96 to 97 atoms): 241 to 624 s each on 8 vCPUs (AMD EPYC, Intel Xeon)."]}